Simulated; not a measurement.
{"formula": "NaCl", "space_group": "Fm-3m", "property": "the electronic and static permittivities, Born charges and optical vibrations at Γ", "method": {"name": "the dielectric response, starting from the crystal as relaxed in PBE0", "program": "our DFT code", "run_in": "PBE0", "as_run": ["Our DFT code calculated the response to a field and the vibrations at Γ by perturbation theory in PBE0, for the relaxed crystal."], "by_quantity": ["birefringence: PBE0, of the electrons alone, at long wavelengths; in size", "refractive index: PBE0, of the electrons alone, at long wavelengths"], "in_general": "Perturbation theory gives the electronic permittivity and, except in most magnets, the Born charges. Where it can't take the ground state's functional, another stands in. Harmonic vibrations give the ions' part. Against measurements, r²SCAN's electronic permittivity was typically 5% off (HSE06's 2%), at worst 31% high or 66% low, and the top frequency 3%. Across 120 crystals, r²SCAN's static permittivity was typically 4% off below 20, and 21% above. Our DFT code gives the electrons' response and force constants. A repeat uses VASP. Our own scripts take slopes where runs give only forces or Berry phases, impose symmetry and sum rules, find the modes, and apply Gonze and Lee's formulas."}, "notes": ["Our DFT code calculated the response to a field and the vibrations at Γ by perturbation theory in PBE0, for the relaxed crystal."], "structure": {"cell": {"a": 5.649}, "sites": [["Na", "4a", 0, 0, 0], ["Cl", "4b", 0.5, 0.5, 0.5]], "relaxed_in": "PBE0", "starting_structure": "a measured one from the Crystallography Open Database"}, "values": {"electronic_permittivity": 2.37, "static_permittivity": 6.1, "refractive_index": 1.539, "birefringence": 0, "lowest_optical_vibration_at_Γ_in_cm⁻¹": 158, "highest_vibration_at_Γ_without_the_longitudinal_shift_in_cm⁻¹": 158, "highest_vibration_at_Γ_with_the_longitudinal_shift_in_cm⁻¹": 255}, "notes_on_the_results": {"notes": ["Electronic permittivity ε∞, with the ions held: 2.37. Well below the gap and above the vibrations, the mean gives a refractive index of 1.539.", "Born charges in e, as means over directions: Na +1.10, Cl −1.10.", "Static permittivity, with the ions free and the cell held: 6.14. The ions' part comes from the vibration at 158 cm⁻¹, whose kinetic energy is 61% Na and 39% Cl.", "Optical vibrations at Γ, without the longitudinal shift, in cm⁻¹: 158* (×3). Those marked * are infrared-active. With the field that a long polar wave brings, the highest frequency in any direction is 255 cm⁻¹."]}, "run_times": {"this_calculation": ["Our DFT code, PBE0 DFPT Γ-point phonons with their ground state (2 atoms, 6×6×6 k-mesh): 14 s on 16 vCPUs (Intel Xeon).", "Our DFT code, PBE0 single point (2 atoms, 4×4×4 k-mesh): 2 s on 16 vCPUs (Intel Xeon).", "Our DFT code, PBE0 DFPT permittivity and Born charges with their ground state (2 atoms, 4×4×4 k-mesh): 4 s on 16 vCPUs (Intel Xeon).", "Together these used 5.3 vCPU-minutes."]}}